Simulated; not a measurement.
{"formula": "AgPS3", "space_group": "C2/m", "property": "electronic permittivity and Born charges", "method": {"name": "HSE06 perturbation theory, with the ions held, on the structure from r²SCAN", "program": "dft", "known_error": "In our tests of HSE06 on 19 crystals without moments, the electronic permittivity was typically 2% from the measured one, and at worst 35% too low."}, "notes": ["Those differ slightly, which adds to the error of any difference between the runs, and can by itself fail a check.", "The indices and the reflectance, at normal incidence, hold well below the gap and above the vibrations, and the polarisability is by Clausius and Mossotti's relation. A single permittivity is a mean over directions, and the single index and the reflectance follow from the mean electronic permittivity. The principal indices are listed lowest first, and the birefringence is their spread.", "Tensors have x along a and y in the plane of a and b, and a Born tensor is that of the atom at its site's listed position, with a row for each direction of the field. An element's sites are numbered in the structure's order.", "The structure's stability wasn't tested in HSE06.", "The remaining notes are on the crystal's structure and ground state.", "r²SCAN puts Cu's and Ag's filled d levels too high, so such a compound's gap is typically 0.6 to 1.1 eV too narrow, and can close."], "caution": "The crystal's structure or ground state is in some doubt; see the notes after the results.", "structure": {"cell": {"a": 11.604, "b": 7.022, "c": 7.064, "beta": 129.31}, "sites": [["Ag", "4g", 0, 0.23, 0], ["P", "4i", 0.1523, 0, 0.5886], ["S", "4h", 0, 0.2215, 0.5], ["S", "4i", 0.2, 0, 0.3601], ["S", "4i", 0.3227, 0, 0.9469]], "relaxed_in": "r²SCAN", "starting_structure": "a measured one from the Crystallography Open Database"}, "values": {"electronic_permittivity": 5.2, "refractive_index": 2.28, "principal_refractive_indices": [2.149, 2.257, 2.427], "birefringence": 0.278, "reflectance_below_the_gap": 0.152, "electronic_polarisability_Å3_per_formula_unit": 15.5, "electronic_permittivity_tensor": [[5.56, 0, 0.39], [0, 4.62, 0], [0.39, 0, 5.43]], "born_charges_e": [{"site": "Ag", "mean": 1.18, "tensor": [[1.09, 0, -0.04], [0, 1.22, 0], [0.4, 0, 1.22]]}, {"site": "P", "mean": 2.73, "tensor": [[3.94, 0, 0.91], [0, 0.71, 0], [-0.39, 0, 3.53]]}, {"site": "S1", "mean": -0.99, "tensor": [[-1.78, 0, -0.58], [0, -0.49, 0], [-0.28, 0, -0.71]]}, {"site": "S2", "mean": -1.45, "tensor": [[-1.89, 0, 0.74], [0, -0.8, 0], [0.67, 0, -1.67]]}, {"site": "S3", "mean": -1.46, "tensor": [[-1.37, 0, -1.02], [0, -0.64, 0], [-0.4, 0, -2.37]]}]}, "ground_state": {"method": "r²SCAN", "program": "dft", "energy_above_hull_meV_per_atom": 6, "magnetic_order": "none"}, "notes_on_the_results": {"notes": ["The remaining notes are on the crystal's structure and ground state.", "Its volume ends 5% larger than in the measured structure from which it began, which is beyond the usual error."]}, "run_times": {"this_property": ["HSE06 single point (10 atoms, 24 k-points): 11 s on 16 vCPUs (Intel Xeon).", "HSE06 DFPT permittivity and Born charges with their ground state (10 atoms, 24 k-points): 7.7 min on 16 vCPUs (AMD EPYC).", "HSE06 DFPT permittivity and Born charges with their ground state (10 atoms, 84 k-points): 17 min on 32 vCPUs (AMD EPYC).", "r²SCAN DFPT permittivity and Born charges with their ground state (10 atoms, 24 k-points): 29 s on 16 vCPUs (AMD EPYC).", "r²SCAN DFPT permittivity and Born charges with their ground state (10 atoms, 4×4×4 k-mesh, 4×4×4 k-mesh for the density and further k-points of its own for the field's response): 10 s on 16 vCPUs (AMD EPYC).", "Together these used 11 vCPU-hours."]}}